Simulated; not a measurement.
{"formula": "CeCoP", "space_group": "I4_1md", "property": "magnetic ground state among collinear orders", "method": {"name": "r²SCAN", "program": "dft", "known_error": "On compounds of Ce, Yb and the actinides in our tests, it told rightly whether a magnet has a net moment or is an antiferromagnet in 29 of 41, and gave moments to 30 of 43 that have no magnetic order. Its competing phases and elements may have used any of our builds. Put on one zero, their energies agreed within 0.13 meV per atom in nine of ten, but about one magnetic run in fifty ended in another state."}, "notes": ["The moments are spins alone, and a site's is that within a sphere whose radius is about 0.4 of its atom's shortest bond.", "The polarisation is averaged over about 0.1 eV.", "Moments that are too large can reverse the polarisation's sign, as they do in iron.", "r²SCAN leaves the 4f electron of trivalent Ce at the Fermi level, which can make an insulator a metal. A partly filled 4f shell has several states in r²SCAN, and a calculation can end in one that is up to 0.1 eV per atom above the lowest. r²SCAN puts the magnetic metals Cr, Fe and Co too low in energy beside many of their compounds, so one that has been made can seem unstable, most of all where that element is among its competing phases.", "In our tests r²SCAN made most magnetic metals' net moments too large, a few by over half. A weak moment can be several times too large, and even a large one may not be real.", "The moment on Ce is the spin alone, without the orbital moment, which opposes the spin and is usually larger."], "caution": "Some of these results are doubtful; see the notes after them.", "structure": {"cell": {"a": 3.931, "c": 13.554}, "sites": [["Ce", "4a", 0, 0, 0], ["Co", "4a", 0, 0, 0.4117], ["P", "4a", 0, 0, 0.5805]], "relaxed_in": "r²SCAN", "starting_structure": "a calculated one from the Alexandria database"}, "values": {"magnetic_order": "ferrimagnetic", "kind_of_order_is_decided_in_this_method": true, "net_moment_μB_per_formula_unit": 0.09, "magnetisation_T": 0.019, "site_moments_μB": {"Ce": 0.6, "Co": -0.74}, "spin_polarisation_at_fermi_level_percent": 72, "list_of_orders": [{"order": "the ground state's order (spins opposed in none of the bridged Co–Co pairs at 3.92 Å and all of the Ce–Co pairs at 2.94 Å)", "energy_meV_per_magnetic_atom": 0}, {"order": "spins opposed in 1/3 of the bridged Co–Co pairs at 3.92 Å and all of the Ce–Co pairs at 2.94 Å (0.3 μB on only half of the Ce and 0.4 μB on Co)", "energy_meV_per_magnetic_atom": 12.2}, {"order": "spins opposed in 2/3 of the bridged Co–Co pairs at 3.92 Å and none of the Ce–Co pairs at 2.94 Å (0.2 μB on Ce and 0.1 μB on Co)", "energy_meV_per_magnetic_atom": 13.2}]}, "ground_state": {"method": "r²SCAN", "program": "dft", "energy_above_hull_meV_per_atom": 104}, "notes_on_the_results": {"notes": ["By their coarse meshes of k-points, the list's energies can be several meV off.", "Spins are opposed in all of the Ce–Co pairs at 2.94 Å and in all at 3.03 Å.", "This is the lowest state found from 11 collinear starts. The list's distances and energies, per Ce or Co atom, are from rougher runs with fewer k-points, on the structure relaxed from parallel spins. Some spins of a parallel start turned over by themselves, so there is no relaxed parallel state to compare with. The list leaves out the state without moments, which lies at +13.4."]}}